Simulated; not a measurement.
{"material": "amorphous Sb₄₀Se₃₈S₂₂", "nominal_atomic_percent": {"S": 22.0, "Sb": 40.0, "Se": 38.0}, "how_its_cells_were_made": "A learned potential (a NEP) cooled 6 melts of about 100 atoms (starting temperature 1200 K) at 0.7 K/ps, under 0.3 GPa, and another, PET-MAD, annealed them. VASP, in r²SCAN+rVV10 without spin, then relaxed each glass's atoms and volume at 0 K. The melts were cooled under a load, which was chosen to bring six trial glasses near their measured densities. So fast a quench leaves more disorder than a real glass has, and the composition may really crystallise or unmix.", "cell": "Number 5 of 6. One cell's values scatter about the glass's.", "atoms_in_the_cell": {"S": 22, "Sb": 40, "Se": 38}, "structure": {"method": "A learned potential's quench, last relaxed in r²SCAN+rVV10 by our DFT code.", "cubic_cell_side_angstrom": 14.417, "positions_angstrom": {"S": [[3.48, 13.44, 12.57], [14.36, 8.54, 5.16], [11.36, 2.16, 4.77], [7.88, 10.21, 11.55], [8.17, 6.45, 11.47], [11.68, 1.13, 0.22], [7.37, 10.67, 2.57], [6.31, 1.13, 0.15], [1.17, 2.64, 6.26], [13.92, 5.77, 7.77], [12.0, 11.67, 1.95], [3.89, 11.85, 5.2], [8.84, 4.69, 3.7], [6.35, 11.97, 14.15], [11.77, 13.25, 5.5], [11.46, 8.23, 7.14], [2.46, 0.56, 9.43], [13.33, 0.72, 8.24], [2.47, 0.59, 3.51], [2.65, 7.91, 7.37], [4.69, 5.76, 11.74], [5.25, 8.13, 3.68]], "Sb": [[6.59, 3.04, 13.01], [3.0, 9.56, 9.23], [2.95, 13.17, 7.1], [13.97, 2.12, 14.4], [10.82, 5.5, 12.68], [3.06, 0.27, 0.32], [14.1, 5.53, 10.33], [8.31, 3.05, 1.85], [8.82, 3.68, 9.8], [11.87, 3.83, 2.98], [9.15, 7.45, 9.38], [10.71, 6.84, 5.13], [2.33, 8.7, 4.52], [9.99, 10.16, 6.48], [13.28, 0.62, 4.57], [11.14, 9.69, 12.28], [7.47, 3.39, 5.44], [6.36, 11.18, 6.85], [4.83, 5.47, 9.23], [11.66, 12.96, 10.56], [9.07, 11.97, 3.86], [1.01, 11.46, 1.66], [6.24, 8.05, 11.61], [8.2, 14.26, 13.46], [0.2, 1.07, 10.35], [4.81, 5.74, 3.56], [8.2, 10.31, 14.07], [4.26, 8.91, 0.95], [7.95, 8.3, 3.15], [5.78, 11.88, 11.74], [11.84, 14.08, 2.14], [3.14, 2.59, 4.75], [1.81, 4.77, 7.37], [11.98, 2.81, 8.04], [4.7, 13.81, 3.92], [12.79, 7.45, 0.78], [2.56, 6.89, 12.69], [3.95, 1.12, 11.31], [0.19, 8.47, 7.61], [12.67, 11.22, 4.39]], "Se": [[5.11, 12.8, 8.53], [9.42, 5.34, 7.86], [10.89, 12.32, 12.95], [3.27, 9.35, 12.91], [2.31, 6.11, 4.22], [9.27, 14.16, 2.46], [10.74, 8.72, 3.3], [0.59, 12.26, 4.13], [4.78, 1.08, 6.11], [9.06, 2.23, 12.61], [12.96, 5.72, 4.35], [1.82, 4.01, 9.87], [11.55, 7.15, 10.72], [14.16, 13.06, 11.12], [12.32, 3.5, 10.56], [1.45, 8.91, 1.98], [2.61, 2.53, 13.01], [6.28, 3.29, 9.22], [9.69, 1.63, 8.47], [7.44, 13.19, 5.49], [1.16, 8.29, 10.5], [5.77, 5.24, 5.99], [0.48, 14.15, 0.27], [13.29, 5.32, 13.65], [10.28, 7.11, 0.24], [6.8, 8.16, 0.04], [14.29, 2.88, 2.49], [11.95, 10.44, 9.94], [6.35, 2.29, 3.35], [6.21, 7.66, 8.84], [1.34, 11.23, 8.14], [7.14, 4.81, 0.39], [13.41, 9.34, 13.52], [7.98, 8.67, 5.76], [3.68, 6.41, 0.66], [3.48, 12.18, 1.58], [7.19, 13.95, 11.09], [8.51, 10.98, 8.45]]}}, "density": {"method": "The volume that VASP's r²SCAN+rVV10 gave after the learned potential's quench.", "known_error": "It was about 4% under the measured density in 32 chalcogenide glasses and films.", "g_per_cm3": 4.75}, "thermal_conductivity": {"method": "Calculated by the harmonic theory of Allen and Feldman, in r²SCAN+rVV10 without spin, by our plane-wave PAW DFT code. That relaxed the cell's atoms again at its volume, to 0.003 eV/Å, and found its force constants by perturbation theory, at 300 eV and Γ. They were interpolated to 4×4×4 wavevectors, with the long-ranged forces of the Born charges. A mode's diffusivity sums its couplings to the others by the heat flux, and we gave that sum's delta function a Gaussian's standard deviation of 0.38 meV, which is four spacings of the lower half of the modes. The modes have Bose–Einstein statistics, and the structure is frozen at every temperature. Anharmonicity, the long free paths of sound waves, any electrons' heat and a film's interfaces are left out.", "known_error": "It usually reads low, and it failed its check on changes. For about 35 chalcogenide glasses and films at room temperature, it gave a median of about 0.75 of the measured value, and 0.6 to 1.15 for eight in ten. Most bulk selenides read about 0.7, as did Ge₂Sb₂Te₅, the best-measured film, while one laboratory's films and two Te-rich glasses mostly read high. It followed the changes among bulk Ge–Ga–Se glasses, but among like tellurides it did worse than assuming none. Other temperatures are unchecked, and many such glasses soften or crystallise below 600 K.", "at_300_k_w_per_m_k": 0.178, "along_x_y_and_z_at_300_k_w_per_m_k": [0.173, 0.188, 0.171], "by_temperature_w_per_m_k": {"100 K": 0.155, "150 K": 0.167, "200 K": 0.173, "250 K": 0.176, "300 K": 0.178, "400 K": 0.179, "500 K": 0.18, "600 K": 0.181}}, "dielectric_response": {"method": "Perturbation theory in r²SCAN+rVV10 by our DFT code, on one shifted k-point, with the ions' part from the harmonic modes at Γ. One soft mode can dominate that part in a cell.", "known_error": "These weren't checked against measurements, and defect levels in a quenched cell's gap can inflate them. In 99 chalcogenide cells the electronic constant was a median 6% above that of a method in VASP, and the static one 9%. In this cell, the program warned that the k-points may be too few for this response.", "electronic_dielectric_constant": 9.54, "static_dielectric_constant": 25.5, "mean_born_charges_e": {"S": -2.24, "Sb": 3.24, "Se": -2.12}}, "run_times": ["r²SCAN+rVV10 relaxation, perturbation theory with a field and Allen–Feldman sums in our DFT code (100 atoms): 1,278 s on 16 vCPUs (AMD EPYC)."]}